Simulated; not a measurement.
{"formula": "La3Zn2Si4", "space_group": "C2/m", "property": "Bader charges", "method": {"name": "r²SCAN, with Bader's analysis of the density", "program": "our DFT code", "known_error": "In our tests on over 100 crystals, our DFT code's and VASP's mean charges of an element differed by 0.01 e in the median, and by about 0.3 e at most, in perchlorates, where our DFT code's match a calculation with all the electrons."}, "notes": ["Sites are numbered by element in the order of the structure's list, and are given only where an element's atoms differ by 0.05 e or more.", "A Bader charge is not an oxidation state: in a salt it's usually smaller, and in an alloy it also counts how the atoms share the space.", "Our own script averages the atoms' charges, and gives any maximum of the density on a bond between two like atoms of a non-metal or metalloid to those atoms.", "Electrons between the atoms, as in an electride, count as an atom's unless the density has a maximum there."], "structure": {"cell": {"a": 11.417, "b": 4.159, "c": 8.411, "beta": 96.94}, "sites": [["La", "2a", 0, 0, 0], ["La", "4i", 0.3347, 0, 0.3297], ["Zn", "4i", 0.3899, 0, 0.7209], ["Si", "4i", 0.0583, 0, 0.3917], ["Si", "4i", 0.2805, 0, 0.9461]], "relaxed_in": "r²SCAN", "starting_structure": "a calculated one from the Alexandria database"}, "values": {"mean_charges_e": {"La": 1.42, "Zn": -0.41, "Si": -0.86}, "charges_of_unlike_sites_e": {"Si1": -0.89, "Si2": -0.83}, "mean_basin_volumes_Å3": {"La": 23.2, "Zn": 18.5, "Si": 22.9}}, "ground_state": {"method": "r²SCAN", "program": "our DFT code", "energy_above_hull_meV_per_atom": 0, "magnetic_order": "none"}, "run_times": {"this_property": ["Our DFT code, r²SCAN single point with Bader charges (9 atoms, 480 k-points): 11 s on 16 vCPUs (AMD EPYC)."]}}